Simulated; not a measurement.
{"formula": "Rb2LiVO4", "space_group": "Cmc2_1", "property": "band gap under pressure", "method": {"name": "r²SCAN, from cells of slightly less and more volume with the shape and atoms relaxed, at 0 K", "program": "dft", "known_error": "In our tests of r²SCAN on nine mostly stiff crystals without moments, the gap's dE/d ln V was on average 1.0 eV from the measured one and its dE/dP 7 meV per GPa, though a soft crystal's error per GPa can be many times that."}, "notes": ["The remaining notes are on the crystal's structure and ground state.", "In a chromate or an alkali metal's vanadate, the gap in r²SCAN can be too wide, as four were by 15 to 23% in our tests."], "caution": "Some of these results are doubtful; see the notes after them.", "values": {"gap_slope_with_pressure_meV_per_GPa": 15.7, "gap_slope_with_log_volume_eV": -0.59, "least_direct_gap_slope_with_log_volume_eV": -0.6, "hydrostatic_bulk_modulus_GPa": 37.6}, "structure": {"cell": {"a": 5.859, "b": 11.684, "c": 7.878}, "sites": [["Rb", "4a", 0, 0.062, 0], ["Rb", "4a", 0, 0.3952, 0.1402], ["Li", "4a", 0, 0.2012, 0.4188], ["V", "4a", 0, 0.3091, 0.7008], ["O", "4a", 0, 0.1638, 0.6674], ["O", "4a", 0, 0.3656, 0.5002], ["O", "8b", 0.2385, 0.3535, 0.8074]], "relaxed_in": "r²SCAN", "starting_structure": "a measured one from the Crystallography Open Database"}, "ground_state": {"method": "r²SCAN", "program": "dft", "energy_above_hull_meV_per_atom": 0, "band_gap_eV": 4.39, "magnetic_order": "none"}, "notes_on_the_results": {"notes": ["With 2% less and more volume (steps of 0.02 in ln V), and the shape and atoms relaxed, the pressure changes by +0.79 and −0.71 GPa, which is a bulk modulus of 37.6 GPa. Each 1% of volume changes a by 0.27%, b by 0.45% and c by 0.27%.", "The r²SCAN gap changes by +12 meV when squeezed and by −11 meV when stretched, so dE/d ln V is −0.59 eV and dE/dP is 15.7 meV per GPa.", "The least direct gap changes by +13 meV when squeezed and by −12 meV when stretched, so its dE/d ln V is −0.60 eV and its dE/dP is 16.1 meV per GPa.", "A slope of under 1 eV in the volume is within the method's error, so even its sign is unsure."]}, "run_times": {"this_property": ["r²SCAN relaxation in a fixed cell, 6 runs (16 atoms, 160 k-points): from 20 s (3 steps) to 35 s (6 steps) on 16 vCPUs (AMD EPYC), summing to 2.7 min.", "r²SCAN single point with band energies, 3 runs (16 atoms, 45 k-points, bands at 40 k-points): 24 to 26 s each on 4 vCPUs (AMD EPYC), summing to 75 s.", "Together these used 48 vCPU-minutes."]}}